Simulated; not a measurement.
{"formula": "C14H15ClN2", "space_group": "P2_1", "property": "band gap", "method": {"name": "HSE06, without phonons or spin–orbit coupling, but for the values that name the coupling", "program": "dft", "known_error": "In our tests on crystals of molecules or rare-gas atoms, HSE06's gap was 2 to 4.6 eV narrower than our G₀W₀'s and 3.8 narrower than one measured band gap, though 0.3 above one edge of absorption."}, "notes": ["HSE06's band edges were sought on its k-mesh, at points where the ground state's bands lie at or near their edges, and where its own levels pointed to a narrower gap. So a place that symmetry doesn't fix is usually taken from those bands, and is only rough.", "Coordinates of k are in the reciprocal axes of the conventional cell."], "structure": {"cell": {"a": 7.093, "b": 6.854, "c": 12.884, "beta": 96.84}, "sites": [["C", "2a", 0.0204, 0, 0.2289], ["C", "2a", 0.0236, 0.7803, 0.8852], ["C", "2a", 0.0703, 0.189, 0.2015], ["C", "2a", 0.0916, 0.1872, 0.442], ["C", "2a", 0.1237, 0.3979, 0.83], ["C", "2a", 0.1702, 0.6779, 0.9432], ["C", "2a", 0.2192, 0.1117, 0.3693], ["C", "2a", 0.2199, 0.4897, 0.9172], ["C", "2a", 0.2296, 0.4717, 0.3087], ["C", "2a", 0.237, 0.2574, 0.2771], ["C", "2a", 0.4039, 0.5312, 0.3832], ["C", "2a", 0.4003, 0.7806, 0.6978], ["C", "2a", 0.4241, 0.2144, 0.2311], ["C", "2a", 0.4149, 0.9943, 0.667], ["H", "2a", 0.0122, 0.4268, 0.0922], ["H", "2a", 0.0834, 0.8401, 0.3655], ["H", "2a", 0.0987, 0.5004, 0.3433], ["H", "2a", 0.1618, 0.251, 0.8092], ["H", "2a", 0.2244, 0.5608, 0.2378], ["H", "2a", 0.2747, 0.7565, 0.7375], ["H", "2a", 0.2889, 0.037, 0.6146], ["H", "2a", 0.3349, 0.4157, 0.9641], ["H", "2a", 0.3563, 0.0807, 0.4144], ["H", "2a", 0.3797, 0.6909, 0.6269], ["H", "2a", 0.3922, 0.685, 0.4041], ["H", "2a", 0.417, 0.2915, 0.1561], ["H", "2a", 0.4077, 0.4479, 0.4563], ["H", "2a", 0.4322, 0.0586, 0.2137], ["H", "2a", 0.4187, 0.086, 0.7371], ["N", "2a", -0.0135, 0.2382, 0.4982], ["N", "2a", 0.1369, 0.937, 0.317], ["Cl", "2a", 0.2971, 0.7911, 0.051]], "relaxed_in": "r²SCAN+rVV10", "starting_structure": "a measured one from the Crystallography Open Database"}, "values": {"band_gap_eV": 4.31, "gap_type": "indirect", "valence_top_at": "zone-boundary point k = (0.5, 0, −0.5)", "conduction_bottom_at": "near k = (0.02, 0.32, −0.01)", "least_direct_gap_eV": 4.37, "least_direct_gap_at": "zone-boundary point k = (0.5, 0, 0)", "band_gap_with_spin_orbit_eV": 4.31}, "ground_state": {"method": "r²SCAN+rVV10", "program": "dft", "energy_above_hull_meV_per_atom": 207, "band_gap_eV": 3.5, "magnetic_order": "none"}, "notes_on_the_results": {"notes": ["Spin–orbit coupling doesn't change the gap in r²SCAN on this structure, and so is taken not to change HSE06's.", "The remaining notes are on the crystal's structure and ground state.", "Its volume ends 6% smaller than in the measured structure from which it began. The calculation leaves out thermal and zero-point expansion."]}, "run_times": {"this_property": ["HSE06 single point with band energies (64 atoms, 12 k-points, bands at 7 k-points): 97 s on 16 vCPUs (Intel Xeon).", "r²SCAN single point, 2 runs (64 atoms): 16 s (18 k-points) and 47 s (72 k-points) on 16 vCPUs (Intel Xeon).", "r²SCAN single point with band energies, 3 runs (64 atoms, 18 k-points): from 35 s (bands at 10 k-points) to 60 s (bands at 54 k-points) on 16 vCPUs (Intel Xeon), summing to 2.4 min.", "r²SCAN+SOC single point with band energies (64 atoms, 18 k-points, with a search for the band edges over many further k-points): 5.0 min on 16 vCPUs (Intel Xeon).", "Together these used 2.7 vCPU-hours.", "Of these, the runs added for a study of the band edges with spin–orbit coupling (methods run: r²SCAN, r²SCAN+SOC) used 2.3 vCPU-hours.", "A calculation may also rest on runs that weren't added for it."]}}